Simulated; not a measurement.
{"formula": "Na4(AsO4)(OH)", "space_group": "Pnma", "property": "lattice thermal conductivity", "of": {"temperature_K": 600}, "method": {"name": "the phonons' Boltzmann equation with three-phonon, four-phonon and isotope scattering, and wave-like tunnelling between branches, on forces from r²SCAN", "program": "The DFT code, phono3py 4.13 and FourPhonon 1.3, with our own scripts for the force constants", "known_error": "In our tests near 300 K, some in PBEsol, crystals that were too anharmonic for this method or had imaginary modes came out at 0.3 to 4 times the measured value."}, "notes": ["The crystal is taken as perfectly ordered, and any mixing of its elements on one kind of site, as in a solid solution, would usually lower the conductivity, and greatly if their masses differ widely.", "An element's sites are numbered in the order in which the structure lists them.", "Wavevectors q are in the reciprocal axes of the conventional cell.", "The remaining notes are on the crystal's structure and ground state.", "The gap in r²SCAN is typically 20 to 30% too narrow, by our tests."], "caution": "Some of these results are doubtful; see the notes after them.", "values": {"conductivity_W_per_m_K": null}, "structure": {"cell": {"a": 8.899, "b": 7.38, "c": 8.23}, "sites": [["Na", "4a", 0, 0, 0], ["Na", "4c", 0.1285, 0.25, 0.2609], ["Na", "8d", 0.1281, 0.5147, 0.6526], ["H", "4c", 0.3353, 0.25, 0.4518], ["As", "4c", 0.3618, 0.25, 0.8516], ["O", "4c", 0.0155, 0.25, 0.5233], ["O", "4c", 0.2073, 0.25, 0.9715], ["O", "4c", 0.3838, 0.25, 0.3472], ["O", "8d", 0.1297, 0.5622, 0.2349]], "relaxed_in": "r²SCAN", "starting_structure": "a calculated one from the Materials Project"}, "ground_state": {"method": "r²SCAN", "program": "dft", "energy_above_hull_meV_per_atom": 0, "magnetic_order": "none"}, "notes_on_the_results": {"notes": ["The conductivity isn't settled, since at 600 K the calculated widths of its phonons are on average 35.8% of their frequencies, counting none as over 100%, and we trust this perturbation theory only up to 8%. Without four-phonon scattering, whose calculated rates are unsure once they are so high, the mean width would be 11.6%. The fitted force constants give no imaginary phonon.", "The solution itself came to 0.95 W/(m K), as a mean over directions. That and the figures below may be far off, and count as no values. In our tests, crystals that were too anharmonic mostly came out at 0.4 to 0.9 times their measured conductivities, but CuI at 4 times. The force constants were fitted to the forces in 36 randomly displaced supercells, with Born charges found by perturbation theory with r²SCAN.", "By direction, the solution came to 0.87 W/(m K) along a, 0.81 along b and 1.16 along c.", "The heat capacity is 3.05 MJ/(m³ K). In displacements as large as classical thermal motion's, the cubic forces are 29% of the harmonic ones. The strongest bonds set that figure, which says little of a loosely held atom. Over all the modes, most of which carry little heat, the phonons' widths are on average 35.8% of their frequencies, and would be 11.6% without four-phonon scattering. Four-phonon collisions make 45% of the scattering of those that carry the heat.", "Half of the heat is carried by phonons below 47 cm⁻¹, and nine tenths below 285, in a spectrum that reaches 3772 and whose widest gap runs from 887 to 3771. Half is carried by free paths of over 1.5 nm, in modes that hold 0.32% of the heat capacity. Half is carried by phonons that are faster than 2.5 km/s, and half by those that live longer than 0.54 ps. These medians follow whichever modes still carry the heat, so more scattering can raise them.", "By frequency, in steps of 50 cm⁻¹ from zero, the shares of the heat are 51, 16, 8, 7, 5, 4, 2 and 2%, with 4% above 400. By branch, counted from the lowest at each wavevector, the first 6 carry 23, 24, 12, 0, 1 and 2%, and the other 126 together 38%.", "These are the 8 modes with the largest shares of the heat on this mesh of 125 wavevectors, each with its number of equivalent wavevectors, its frequency, speed and lifetime, and their joint share: branch 2 at q = (0, 1/5, 0), ×2, 29 cm⁻¹, 3.2 km/s, 3.6 ps, 8.1%; branch 3 at q = (1/5, 0, 0), ×2, 38 cm⁻¹, 4.8 km/s, 1.3 ps, 5.0%; branch 1 at q = (1/5, 0, 1/5), ×4, 32 cm⁻¹, 2.8 km/s, 1.9 ps, 4.6%; branch 2 at q = (0, 0, 1/5), ×2, 26 cm⁻¹, 3.1 km/s, 2.2 ps, 4.2%; branch 2 at q = (1/5, 1/5, 0), ×4, 36 cm⁻¹, 2.9 km/s, 1.2 ps, 3.6%; branch 3 at q = (0, 1/5, 0), ×2, 52 cm⁻¹, 5.2 km/s, 0.59 ps, 3.5%; branch 2 at q = (0, 1/5, 1/5), ×4, 37 cm⁻¹, 2.7 km/s, 1.3 ps, 3.2%; branch 1 at q = (1/5, 1/5, 1/5), ×8, 41 cm⁻¹, 2.5 km/s, 0.71 ps, 2.8%. The modes nearest Γ also stand for the longer waves that the mesh misses, so their shares, and those of the lowest frequencies, depend on the mesh. The four-phonon rates are sampled at random, so the lifetime and share of a mode that is scattered mostly that way can be far off.", "It would be 19% higher without four-phonon scattering, the same with one isotope of each element, and the same by relaxation times, which treat every collision as resisting the flow. Tunnelling between modes gives 88% of it, or 0.83 W/(m K), which is left out of the shares of the heat above. Our own correction for the longest sound waves, which phono3py's mesh samples poorly, gives 2% of the conductivity. In grains of 100 nm, whose walls scatter every phonon, it is 0.94 W/(m K), or 99% as much. That includes 0.83 W/(m K) of tunnelling, which was calculated again with the walls' scattering added to the modes' widths. Of the heat in those grains, tunnelling aside, half is carried below 51 cm⁻¹ and nine tenths below 286, and the lowest three branches carry 58%. With tunnelling, the conductivity within such a grain is 0.87 W/(m K) along a, 0.80 along b and 1.15 along c. Tunnelling isn't calculated again for the mean values without four-phonon scattering and with one isotope of each element, but is held at 0.83 W/(m K).", "By the fitted force constants, the lowest optical mode at Γ is 59 cm⁻¹, with 90% of its kinetic energy on Na (77% on Na1 and 12% on Na3); and the lowest mode of the waves that double the cell, at q = (1/2, 0, 0), is 44 cm⁻¹, moving the atoms mostly along c, with 35% of its kinetic energy on Na (18% on Na3 and 12% on Na1), 32% on As and 32% on O (12% on O4). A mode can be low because its atoms are heavy, so these shares needn't show which atom is held most loosely.", "At 600 K its phonons are strongly damped. Heat then also shifts their frequencies, which is left out, and can change the value by a third or more. The widths and the four-phonon share may be too high, and the conductivity too low, since the crystal has stiff bonds, with phonons up to 3772 cm⁻¹, and where such bonds swing, as in a molecular ion, this method can overstate four-phonon scattering. Hydrogen's zero-point motion is large, and its effect on the force constants is left out. In our test, r²SCAN gave LiH 1.5 times its measured conductivity, and NaH 3 times a pressed pellet's.", "A separate calculation of its harmonic spectrum, by frozen waves, found no imaginary mode at its own wavevectors."]}, "run_times": {"this_property": ["Drawing of randomly displaced supercells: 4 s on 4 vCPUs (AMD EPYC).", "r²SCAN single point, 40 runs: from 10 s (176 atoms, 1 k-point) to 67 s (220 atoms, 2 k-points) on 16 vCPUs, summing to 14 min.", "r²SCAN DFPT permittivity and Born charges with their ground state (44 atoms, 3×3×3 k-mesh, further k-points of its own for the field's response): 41 s on 16 vCPUs (Intel Xeon).", "phono3py and FourPhonon, phonon Boltzmann transport with three-phonon scattering and randomly sampled four-phonon processes, after a fit of force constants to given forces (44 atoms, 125 three-phonon q-points): 11 min on 16 vCPUs (AMD EPYC).", "Together these used 6.9 vCPU-hours."]}}